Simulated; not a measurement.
{"formula": "Rb3NbBr8", "space_group": "P6_3mc", "property": "electric field gradients and quadrupole couplings", "method": {"name": "r²SCAN+rVV10", "program": "dft", "known_error": "In our tests on 74 crystals, 83 quadrupole couplings of various elements lay typically 10% from the measured ones, and within 25% four times in five, though small ones can be far off."}, "notes": ["The gradients are for atoms at rest. Vzz is the tensor's principal value of largest size. A coupling is the size of eQVzz/h, for the isotope's tabulated quadrupole moment Q (Stone, IAEA, INDC(NDS)-0833, 2021). A site's number counts its element's sites in the structure's order."], "caution": "The crystal's structure or ground state is in some doubt; see the notes after the results.", "structure": {"cell": {"a": 10.082, "c": 9.329}, "sites": [["Rb", "6c", 0.1517, 0.8483, 0], ["Nb", "2b", "1/3", "2/3", 0.4493], ["Br", "2a", 0, 0, 0.2573], ["Br", "2b", "1/3", "2/3", 0.9502], ["Br", "6c", 0.2152, 0.7848, 0.6107], ["Br", "6c", 0.452, 0.548, 0.2978]], "relaxed_in": "r²SCAN+rVV10", "starting_structure": "a calculated one from the Alexandria database"}, "values": {"sites": {"Rb": {"Vzz_1e21_V_per_m2": -4.86, "asymmetry": 0.07, "isotope": "87Rb", "quadrupole_coupling_size_MHz": 15.7, "highest_NQR_line_MHz": 7.84}, "Nb": {"Vzz_1e21_V_per_m2": -1.34, "asymmetry": 0.0, "isotope": "93Nb", "quadrupole_coupling_size_MHz": 10.4, "highest_NQR_line_MHz": 1.73}, "Br1": {"Vzz_1e21_V_per_m2": 0.76, "asymmetry": 0.0, "Vzz_axis": "along c", "isotope": "79Br", "quadrupole_coupling_size_MHz": 5.69, "highest_NQR_line_MHz": 2.85}, "Br2": {"Vzz_1e21_V_per_m2": 0.0}, "Br3": {"Vzz_1e21_V_per_m2": 18.8, "asymmetry": 0.01, "Vzz_axis": "towards a neighbouring Nb", "isotope": "79Br", "quadrupole_coupling_size_MHz": 140, "highest_NQR_line_MHz": 70.1}, "Br4": {"Vzz_1e21_V_per_m2": 16.6, "asymmetry": 0.09, "Vzz_axis": "towards a neighbouring Nb", "isotope": "79Br", "quadrupole_coupling_size_MHz": 124, "highest_NQR_line_MHz": 61.9}}}, "ground_state": {"method": "r²SCAN+rVV10", "program": "dft", "energy_above_hull_meV_per_atom": 40, "magnetic_order": "none"}, "notes_on_the_results": {"notes": ["By Löwdin's projections, Br1's p orbital along the axis of Vzz holds 1.93 electrons, and the two across it 1.93 each on average; Br3's p orbital along the axis of Vzz holds 1.69 electrons, and the two across it 1.84 each on average; Br4's p orbital along the axis of Vzz holds 1.66 electrons, and the two across it 1.82 each on average. These counts move charge from anions to cations, so they compare only between sites with like neighbours, and to about 0.03 electron. In our tests an imbalance of under 0.2 electron followed the gradient poorly.", "At Br2, Vzz is under 0.005 in size, and is counted as zero.", "The remaining notes are on the crystal's structure and ground state.", "At its size, the gap in r²SCAN+rVV10 is typically 20 to 40% too narrow, by our tests, and can be under half the real one."]}, "run_times": {"this_property": ["r²SCAN+rVV10 single point with electric field gradients (24 atoms, 4×4×4 k-mesh): 35 s on 16 vCPUs (Intel Xeon).", "r²SCAN+rVV10 single point (24 atoms, 4×4×4 k-mesh): 40 s on 16 vCPUs (Intel Xeon).", "Together these used 20 vCPU-minutes."]}}